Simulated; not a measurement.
{"formula": "Ni7Pt4Ge", "space_group": "Cm", "property": "electric field gradients and quadrupole couplings", "method": {"name": "r²SCAN", "program": "our DFT code", "known_error": "These runs use our DFT code's usual PAW data, as the ground state did."}, "notes": ["The gradients are for atoms at rest. Vzz is the tensor's principal value of largest size. A coupling is the size of eQVzz/h, for the isotope's tabulated quadrupole moment Q (Stone, IAEA, INDC(NDS)-0833, 2021). A site's number counts its element's sites in the structure's order.", "Spin–orbit coupling is left out, which can move the gradients at and beside Pt. In our tests it moved some heavy elements' by next to nothing, and Bi's in Bi₂Se₃ by over half.", "The gradients are those of the magnetic state, whose order, uneven filling of the orbitals or slight distortion can give a site a gradient or an asymmetry that the structure's symmetry forbids. Where it makes a site's atoms differ, the largest is given. An NQR line leaves out the hyperfine field of that order, which would split it.", "The remaining notes are on the crystal's structure and ground state.", "r²SCAN can give a metal moments that are too large, or that the real one lacks, and can choose the wrong order."], "caution": "Some of these results are doubtful; see the notes after them.", "structure": {"cell": {"a": 13.289, "b": 2.702, "c": 8.918, "beta": 109.3}, "sites": [["Ni", "2a", 0, 0, 0], ["Ni", "2a", 0.0527, 0, 0.7545], ["Ni", "2a", 0.2697, 0, 0.2466], ["Ni", "2a", 0.336, 0, 0.9894], ["Ni", "2a", 0.4556, 0, 0.5075], ["Ni", "2a", 0.6111, 0, 0.2487], ["Ni", "2a", 0.7321, 0, 0.757], ["Pt", "2a", 0.1154, 0, 0.5115], ["Pt", "2a", 0.6701, 0, 0.9981], ["Pt", "2a", 0.7928, 0, 0.5046], ["Pt", "2a", 0.9381, 0, 0.2419], ["Ge", "2a", 0.3996, 0, 0.7635]], "relaxed_in": "r²SCAN", "starting_structure": "a calculated one from the Alexandria database"}, "values": {"sites": {"Ni1": {"Vzz_1e21_V_per_m2": -2.62, "asymmetry": 0.48, "isotope": "61Ni", "quadrupole_coupling_size_MHz": 10.3, "highest_NQR_line_MHz": 5.32}, "Ni2": {"Vzz_1e21_V_per_m2": -3.26, "asymmetry": 0.47, "isotope": "61Ni", "quadrupole_coupling_size_MHz": 12.8, "highest_NQR_line_MHz": 6.62}, "Ni3": {"Vzz_1e21_V_per_m2": 0.63, "asymmetry": 0.13, "isotope": "61Ni", "quadrupole_coupling_size_MHz": 2.48, "highest_NQR_line_MHz": 1.24}, "Ni4": {"Vzz_1e21_V_per_m2": -2.98, "asymmetry": 0.46, "isotope": "61Ni", "quadrupole_coupling_size_MHz": 11.7, "highest_NQR_line_MHz": 6.04}, "Ni5": {"Vzz_1e21_V_per_m2": 1.97, "asymmetry": 0.85, "isotope": "61Ni", "quadrupole_coupling_size_MHz": 7.7, "highest_NQR_line_MHz": 4.29}, "Ni6": {"Vzz_1e21_V_per_m2": 1.41, "asymmetry": 0.51, "isotope": "61Ni", "quadrupole_coupling_size_MHz": 5.54, "highest_NQR_line_MHz": 2.88}, "Ni7": {"Vzz_1e21_V_per_m2": -2.26, "asymmetry": 0.2, "isotope": "61Ni", "quadrupole_coupling_size_MHz": 8.86, "highest_NQR_line_MHz": 4.46}, "Pt1": {"Vzz_1e21_V_per_m2": 3.61, "asymmetry": 0.97}, "Pt2": {"Vzz_1e21_V_per_m2": 5.8, "asymmetry": 0.93, "Vzz_axis": "at 87° to its shortest bond (to Ni)"}, "Pt3": {"Vzz_1e21_V_per_m2": 8.48, "asymmetry": 0.18, "Vzz_axis": "at 68° to its shortest bond (to Ni)"}, "Pt4": {"Vzz_1e21_V_per_m2": -6.15, "asymmetry": 0.58, "Vzz_axis": "along b (towards a neighbouring Pt)"}, "Ge": {"Vzz_1e21_V_per_m2": 6.44, "asymmetry": 0.51, "isotope": "73Ge", "quadrupole_coupling_size_MHz": 30.5, "highest_NQR_line_MHz": 4.97}}}, "ground_state": {"method": "r²SCAN", "program": "our DFT code", "energy_above_hull_meV_per_atom": 77, "magnetic_order": "ferromagnetic"}, "notes_on_the_results": {"notes": ["At Pt4, a coarser mesh of k-points changes the gradient by 6%.", "By Löwdin's projections in our DFT code, Pt2's d orbitals hold 9.04 electrons, and dxy + dx²−y² − (dxz + dyz)/2 − dz² is −0.04, with z along the axis of Vzz; Pt3's d orbitals hold 9.02 electrons, and dxy + dx²−y² − (dxz + dyz)/2 − dz² is −0.02, with z along the axis of Vzz; Pt4's d orbitals hold 9.06 electrons, and dxy + dx²−y² − (dxz + dyz)/2 − dz² is +0.06, with z along the axis of Vzz. These counts move charge from anions to cations, so they compare only between sites with like neighbours, and to about 0.03 electron. A positive imbalance makes Vzz more positive, but uneven p orbitals, which aren't counted, often outweigh it.", "The gradient at Pt1, Pt2, Pt3 and Pt4 is what is left of large parts that cancel.", "The gradient at Ni1, Ni2, Ni3, Ni4, Ni5, Ni6 and Ni7 is less sure than the known error says. In our repeats of gradients over 0.3 × 10²¹ V/m² that passed our other checks, our DFT code's and VASP's sizes differed by over a quarter at 17 of 48 sites of Ni, against 4% of the sites of most other elements.", "At Ni1, Ni2, Ni3, Ni4, Ni5, Ni6, Ni7 and Ge, a coarser mesh of k-points may change the gradient by up to a quarter, or by 0.04 × 10²¹ V/m² where it is small.", "We haven't compared a gradient at Pt1, Pt2, Pt3 and Pt4 with measurement, so the known error doesn't cover it.", "Where the asymmetry is near 1, Vzz's sign and axis say little."]}, "run_times": {"this_property": ["Our DFT code, r²SCAN single point with electric field gradients (12 atoms, 1,344 k-points, spin-polarised): 5.9 min on 16 vCPUs (Intel Xeon).", "Our DFT code, r²SCAN single point with electric field gradients on a coarser k-mesh as a check (12 atoms, 750 k-points, spin-polarised): 5.1 min on 16 vCPUs (Intel Xeon).", "Our DFT code, r²SCAN single point (12 atoms, 600 k-points, spin-polarised): 2.8 min on 16 vCPUs (AMD EPYC).", "Together these used 3.7 vCPU-hours."]}}